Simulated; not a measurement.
{"formula": "Pd8Ga2Sn", "space_group": "C2/m", "property": "relaxed structure and formation energy", "method": {"name": "r²SCAN", "program": "dft", "known_error": "On alloys and other crystals with few anions or none in our tests, it missed measured formation enthalpies by 0.05 eV per atom and volumes by 1.5% on average. Its competing phases and elements may have used any of our builds. Put on one zero, their energies agreed within 0.13 meV per atom in nine of ten, but about one magnetic run in fifty ended in another state."}, "notes": ["A learned potential took the relaxation's first steps, and DFT finished it. No distortion of lower symmetry was looked for, except any that an order of spins or orbitals brings, so the crystal may be unstable against one.", "The values with spin–orbit coupling rest on a further run, with no atom moved. All the others leave it out.", "The hull is built from a list of measured and predicted phases of these elements, in the same method. Most of those were relaxed by a learned potential and then loosely by DFT, which in a few left the potential's cell as it was.", "In our tests the cohesive energies of 22 transition metals missed by 0.4 eV per atom on average, and a compound carries its elements' errors in proportion.", "The states at the Fermi level are averaged over about 0.1 eV.", "A label such as Pd1 counts that element's sites, in the structure's order.", "The formation energy is relative to fcc Pd (ferromagnetic in r²SCAN, unlike the real metal; the moments lower that metal by about 10 meV per Pd atom), α-Ga and grey Sn.", "Our list of phases has no other structure of this formula, so none was compared.", "r²SCAN puts grey tin, the reference for Sn, about 0.1 eV per atom too far below white tin, the metal (against the real difference in Mehl et al., arXiv:2010.07168). So a metal's formation energy can be about 0.1 eV too high for each Sn atom, as our fit to measured intermetallics also finds, with a wide scatter. That changes its energy above the hull only where elemental Sn is a competing phase."], "values": {"formation_energy_eV_per_atom": -0.509, "energy_above_hull_meV_per_atom": 35, "cohesive_energy_eV_per_atom": 4.3, "band_gap_eV": 0.0, "states_at_fermi_level_per_eV_per_atom": 0.36, "unenhanced_sommerfeld_coefficient_mJ_per_K2_per_mol_of_atoms": 0.85, "density_g_per_cm3": 10.93, "volume_Å3_per_atom": 15.33, "magnetic_order": "none", "formation_energy_with_spin_orbit_eV_per_atom": -0.505, "band_gap_with_spin_orbit_eV": 0.0, "states_at_fermi_level_with_spin_orbit_per_eV_per_atom": 0.36, "dimensions_of_bonding": 3, "is_polar": false, "nearest_neighbours_Å": {"Pd–Ga": 2.48, "Pd–Sn": 2.64}, "neighbours": {"Pd1": "3 Ga (2 at 2.57 and 1 at 3.15 Å), 9 Pd at 2.75 to 3.12 Å and 1 Sn at 2.83 Å", "Pd2": "3 Ga (1 at 2.48 and 2 at 2.75 Å), 1 Sn at 2.64 Å and 8 Pd at 2.75 to 2.86 Å [cuboctahedron]", "Pd3": "3 Ga (1 at 2.52 and 2 at 2.63 Å), 8 Pd at 2.78 to 3.12 Å and 2 Sn at 3.11 Å", "Pd4": "1 Ga at 2.56 Å, 2 Sn at 2.75 Å and 9 Pd at 2.80 to 3.11 Å", "Ga": "10 Pd (9 at 2.48 to 2.75 and 1 at 3.15 Å)", "Sn": "12 Pd at 2.64 to 3.11 Å [cuboctahedron]"}, "shortest_distances_of_other_pairs_Å": {"Ga–Ga": 3.47, "Ga–Sn": 3.95}, "lowest_mixture_of_other_formulas": [{"formula": "Pd13Ga5", "space_group": "C2/m", "share_of_atoms": 0.545, "formation_energy_eV_per_atom": -0.558, "structure_is_from": "the Materials Project"}, {"formula": "Pd3Sn", "space_group": "Pm-3m", "share_of_atoms": 0.364, "formation_energy_eV_per_atom": -0.5, "structure_is_from": "the Materials Project"}, {"formula": "Pd2Ga", "space_group": "Pnma", "share_of_atoms": 0.091, "formation_energy_eV_per_atom": -0.645, "structure_is_from": "the Materials Project"}], "energy_above_that_mixture_meV_per_atom": 35}, "structure": {"cell": {"a": 14.013, "b": 4.062, "c": 6.293, "beta": 109.72}, "sites": [["Pd", "4i", 0.0999, 0, 0.4728], ["Pd", "4i", 0.1768, 0, 0.936], ["Pd", "4i", 0.3314, 0, 0.751], ["Pd", "4i", 0.4642, 0, 0.2589], ["Ga", "4i", 0.2948, 0, 0.3306], ["Sn", "2a", 0, 0, 0]], "relaxed_in": "r²SCAN", "before_relaxation": {"source": "a calculated one from the Alexandria database", "space_group": "C2/m", "cell": {"a": 14.172, "b": 4.076, "c": 6.353, "beta": 109.12}, "sites": [["Pd", "4i", 0.0996, 0, 0.4739], ["Pd", "4i", 0.1768, 0, 0.9362], ["Pd", "4i", 0.3331, 0, 0.7532], ["Pd", "4i", 0.4641, 0, 0.2602], ["Ga", "4i", 0.2936, 0, 0.3307], ["Sn", "2a", 0, 0, 0]]}}, "notes_on_the_results": {"notes": ["No lower state came from starting with parallel spins."]}, "run_times": {"relaxation_and_ground_state": ["The learned potential PET-MAD, first guess at the structure, which DFT may not use (11 atoms): 16 s on 4 vCPUs (AMD EPYC).", "r²SCAN single point, 2 runs (11 atoms): 18 s (200 k-points, light settings) and 35 s (72 k-points, spin-polarised) on 4 vCPUs (Intel Xeon).", "r²SCAN single point, 3 runs (11 atoms): from 13 s to 25 s (both of those: 200 k-points, spin-polarised, light settings) on 16 vCPUs (Intel Xeon), summing to 57 s.", "r²SCAN relaxation, 2 runs (11 atoms, 5 steps): 23 s (243 k-points) and 56 s (560 k-points) on 16 vCPUs (Intel Xeon).", "r²SCAN single point with band energies (11 atoms, 300 k-points, bands at 348 k-points): 30 s on 16 vCPUs (Intel Xeon).", "r²SCAN single point with density of states (11 atoms, 135 k-points, 1,080-point k-mesh for the density of states): 10 s on 16 vCPUs (AMD EPYC).", "r²SCAN+SOC single point with density of states (11 atoms, 135 k-points, 1,080-point k-mesh for the density of states): 84 s on 16 vCPUs (Intel Xeon).", "Together these used 74 vCPU-minutes."]}}